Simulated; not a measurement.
{"material": "amorphous Tb₀.₈Si₀.₂O₁.₆ on SiGe", "family": "amorphous insulators on silicon, germanium and other cubic channels", "design": {"channel": "SiGe", "host": "Tb", "guest": "Si", "share": 0.2, "nitrogen": 0}, "what": "one periodic stack of amorphous Tb₀.₈Si₀.₂O₁.₆ and SiGe(001), with two interfaces", "formula": "Tb36Ge44O88Si53", "method": "A stack is periodic, with two abrupt interfaces on SiGe(001), and has no native oxide, interlayer, hydrogen or fixed charge. The insulator has just enough extra anions to take the electrons of the faces' cut bonds. The channel is an unstrained, ordered cell of eight atoms, and not a random alloy. The insulator was melted and quenched between the faces by the learned potential PET-MAD, with every mass set to 25 u, under restraints that keep the channel whole, its back bonds free of anions, the anions apart and the film unpolarised. Then r²SCAN relaxed it for up to about eight steps at one k-point, with the channel's inner planes held, and lined up the two sides by the potentials at their atoms. The insulator's edges are medians over 6 cells of the glass alone, which PET-MAD quenched and r²SCAN relaxed. They are from PBE0 with 1/ε∞ of exact exchange, in one snapshot of PET-MAD's zero-point and 300 K vibrations. The channel's edges are HSE06's at r²SCAN's lattice, with the valence edge raised as spin–orbit coupling raises r²SCAN's. The code is our DFT code, but for the channel's lattice and spin–orbit shift and the glass's ε∞, which are VASP's.", "check_against_measurements": {"summary": "This method failed its check, against internal photoemission from one group on 12 channels and photoemission from seven groups on silicon. Between channels, a change in the insulator's conduction edge over the channel's valence edge was 0.68 eV off (root mean square), where 0.5 was allowed and predicting no change gives 0.70. A change of insulator was 0.69 eV off for electrons, against 0.64, and 0.87 for holes, against 0.92. Without silica, both were about twice as far off as predicting no change. Against internal photoemission, the conduction edges of insulators other than silica lay 0.5 eV too low on silicon, on average, and 0.5 eV too high on germanium. Barriers for holes were 0.7 eV too high on average, and Al₂O₃'s and HfO₂'s on silicon 0.9 to 2.3 eV too high. Nine of the alloy channels weren't compared, SiGe among them. The channel's gap, which the barrier for electrons subtracts, is unchecked, as are the density, the permittivity and the bonds.", "properties": {}}, "known_limit": "Where our DFT code holds a lanthanide's 4f shell in the core, it uses pslibrary's PAW files with an added f projector. That projector was set by agreement with VASP, so a repeat in VASP isn't wholly independent.", "caveats": ["The potential feels no long-range field, and it sets where the ions near the interface end up, and so the interface's dipole. Melting eight pairs again in r²SCAN moved their mean barriers by up to 0.7 eV, and the standard errors leave that out.", "A stack has a gap if r²SCAN gives it over 0.3 eV at its one k-point. The others are averaged in, and the mean is unsound if they are the majority.", "The learned potential treated Tb as Y. DFT has Tb with its 4f shell in the core, so the edges leave out any 4f levels.", "By our own rule, a cell is partly crystallised if its cations' strongest Bragg peak is over half a perfect crystal's. Glassy ones have 0.15 to 0.4 of it, and some lie between.", "The hybrid's gaps of these glasses can miss those of real films by about 2 eV either way. Silica's is 9.9 eV against a measured 8.9 (Afanas'ev and Stesmans, 2000)."], "this_stack": {"electron_barrier_ev": 1.875, "hole_barrier_ev": 3.286, "r2scan_gap_at_one_k_point_ev": 1.173}, "mean_of_all_stacks": {"electron_barrier_ev": 2.383, "hole_barrier_ev": 2.779, "percent_with_a_gap": 90.0}, "partly_crystallised": false, "strongest_bragg_peak_of_the_cations": 0.205, "mean_atom_of_the_channel_faces": {"bonds_to_insulator_anions": 2.062, "bonds_to_insulator_cations": 0.0, "bonds_along_the_face": 0.0, "share_with_under_four_bonds": 0.0}, "largest_force_left_ev_angstrom": 0.089, "quench_ps": 13.8, "structure_from_learned_potential": {"lattice_angstrom": [[11.106, 0.0, 0.0], [0.0, 11.106, 0.0], [0.0, 0.0, 31.441]], "sites_fractional": [["Si", 0.0399, 0.0112, 0.444], ["Ge", 0.2553, 0.2182, 0.4476], ["Si", 0.9937, 0.4818, 0.4408], ["Ge", 0.2783, 0.7768, 0.436], ["Si", 0.5036, 0.9688, 0.4408], ["Ge", 0.7702, 0.2805, 0.439], ["Si", 0.5279, 0.523, 0.4437], ["Ge", 0.7492, 0.7279, 0.4433], ["Si", 0.137, 0.3697, 0.4022], ["Ge", 0.3963, 0.116, 0.399], ["Si", 0.1317, 0.8846, 0.3938], ["Ge", 0.3887, 0.623, 0.3974], ["Si", 0.6248, 0.386, 0.3964], ["Ge", 0.8873, 0.1192, 0.4024], ["Si", 0.6333, 0.8654, 0.3965], ["Ge", 0.8896, 0.6214, 0.3964], ["Si", 0.0073, 0.2498, 0.3562], ["Ge", 0.2563, 0.009, 0.3519], ["Si", 0.0076, 0.7531, 0.3532], ["Ge", 0.2502, 0.5004, 0.3555], ["Si", 0.5065, 0.2526, 0.3544], ["Ge", 0.7522, 0.0031, 0.3554], ["Si", 0.5069, 0.7488, 0.3524], ["Ge", 0.7515, 0.5057, 0.3521], ["Si", 0.1223, 0.125, 0.3091], ["Ge", 0.3778, 0.375, 0.3091], ["Si", 0.1223, 0.625, 0.3091], ["Ge", 0.3778, 0.875, 0.3091], ["Si", 0.6223, 0.125, 0.3091], ["Ge", 0.8778, 0.375, 0.3091], ["Si", 0.6223, 0.625, 0.3091], ["Ge", 0.8778, 0.875, 0.3091], ["Si", 0.0027, 0.0, 0.2649], ["Ge", 0.2472, 0.25, 0.2649], ["Si", 0.0027, 0.5, 0.2649], ["Ge", 0.2472, 0.75, 0.2649], ["Si", 0.5027, 0.0, 0.2649], ["Ge", 0.7472, 0.25, 0.2649], ["Si", 0.5027, 0.5, 0.2649], ["Ge", 0.7472, 0.75, 0.2649], ["Si", 0.1223, 0.375, 0.2208], ["Ge", 0.3778, 0.125, 0.2208], ["Si", 0.1223, 0.875, 0.2208], ["Ge", 0.3778, 0.625, 0.2208], ["Si", 0.6223, 0.375, 0.2208], ["Ge", 0.8778, 0.125, 0.2208], ["Si", 0.6223, 0.875, 0.2208], ["Ge", 0.8778, 0.625, 0.2208], ["Si", 0.0027, 0.25, 0.1766], ["Ge", 0.2472, 0.0, 0.1766], ["Si", 0.0027, 0.75, 0.1766], ["Ge", 0.2472, 0.5, 0.1766], ["Si", 0.5027, 0.25, 0.1766], ["Ge", 0.7472, 0.0, 0.1766], ["Si", 0.5027, 0.75, 0.1766], ["Ge", 0.7472, 0.5, 0.1766], ["Si", 0.1223, 0.125, 0.1325], ["Ge", 0.3778, 0.375, 0.1325], ["Si", 0.1223, 0.625, 0.1325], ["Ge", 0.3778, 0.875, 0.1325], ["Si", 0.6223, 0.125, 0.1325], ["Ge", 0.8778, 0.375, 0.1325], ["Si", 0.6223, 0.625, 0.1325], ["Ge", 0.8778, 0.875, 0.1325], ["Si", 0.9973, 0.0064, 0.0898], ["Ge", 0.2498, 0.2489, 0.0876], ["Si", 0.0055, 0.4985, 0.0864], ["Ge", 0.2466, 0.7512, 0.0848], ["Si", 0.4997, 0.0032, 0.0854], ["Ge", 0.7398, 0.2571, 0.0862], ["Si", 0.4913, 0.5101, 0.0875], ["Ge", 0.7433, 0.7537, 0.0873], ["Si", 0.1307, 0.3747, 0.0425], ["Ge", 0.3761, 0.1338, 0.0383], ["Si", 0.1143, 0.8854, 0.0449], ["Ge", 0.3797, 0.6348, 0.0359], ["Si", 0.6029, 0.385, 0.0428], ["Ge", 0.8823, 0.1372, 0.0449], ["Si", 0.606, 0.8668, 0.0416], ["Ge", 0.8816, 0.6299, 0.0435], ["Si", 0.0197, 0.2448, 0.9991], ["Ge", 0.2147, 0.0247, 0.997], ["Si", 0.9776, 0.7825, 0.0007], ["Ge", 0.2564, 0.4883, 0.9896], ["Si", 0.4712, 0.2838, 0.992], ["Ge", 0.7583, 0.9925, 0.0066], ["Si", 0.5037, 0.7368, 0.9804], ["Ge", 0.7229, 0.5258, 0.0014], ["O", 0.2173, 0.5638, 0.8501], ["O", 0.5309, 0.2204, 0.9519], ["Si", 0.5972, 0.7976, 0.8634], ["O", 0.4051, 0.6857, 0.6483], ["Tb", 0.0208, 0.7398, 0.5049], ["Tb", 0.7985, 0.5756, 0.8285], ["O", 0.9248, 0.163, 0.9026], ["O", 0.7203, 0.0964, 0.8724], ["O", 0.0806, 0.6961, 0.5689], ["O", 0.0477, 0.4554, 0.5829], ["Tb", 0.031, 0.3123, 0.7079], ["Tb", 0.2636, 0.6409, 0.7045], ["O", 0.7172, 0.2809, 0.4923], ["Tb", 0.7996, 0.7583, 0.9274], ["Tb", 0.8748, 0.3828, 0.9085], ["O", 0.5578, 0.9968, 0.7333], ["Tb", 0.105, 0.8279, 0.803], ["Tb", 0.3368, 0.825, 0.9117], ["O", 0.7092, 0.421, 0.8636], ["Tb", 0.2446, 0.3853, 0.8783], ["O", 0.4875, 0.1852, 0.8505], ["Tb", 0.1479, 0.2066, 0.6194], ["Tb", 0.5988, 0.4043, 0.5406], ["O", 0.8739, 0.9858, 0.679], ["Tb", 0.049, 0.221, 0.8183], ["Tb", 0.3325, 0.0863, 0.828], ["O", 0.5473, 0.2129, 0.7028], ["O", 0.5899, 0.03, 0.4749], ["O", 0.5737, 0.3634, 0.6143], ["Tb", 0.1545, 0.8328, 0.6216], ["Tb", 0.5074, 0.1749, 0.6304], ["O", 0.1506, 0.4645, 0.7272], ["O", 0.0745, 0.1697, 0.7509], ["O", 0.7923, 0.176, 0.7798], ["O", 0.2459, 0.9547, 0.7828], ["O", 0.8971, 0.3776, 0.4565], ["O", 0.5137, 0.8196, 0.5426], ["Tb", 0.5746, 0.5319, 0.7302], ["Si", 0.7476, 0.6932, 0.6666], ["O", 0.6459, 0.6683, 0.9726], ["O", 0.0202, 0.5451, 0.4863], ["O", 0.487, 0.971, 0.6097], ["Si", 0.8981, 0.8788, 0.7143], ["O", 0.3793, 0.0251, 0.5365], ["Tb", 0.1903, 0.0235, 0.7234], ["O", 0.7235, 0.547, 0.6742], ["O", 0.8131, 0.2614, 0.5719], ["O", 0.8687, 0.7482, 0.6921], ["O", 0.2163, 0.9533, 0.9467], ["O", 0.4548, 0.8703, 0.9681], ["O", 0.4396, 0.4588, 0.8663], ["O", 0.8171, 0.2915, 0.7099], ["O", 0.9576, 0.336, 0.9671], ["O", 0.6361, 0.7692, 0.6888], ["O", 0.0822, 0.0213, 0.6143], ["Tb", 0.6933, 0.1054, 0.5267], ["Tb", 0.081, 0.0131, 0.8984], ["Si", 0.1302, 0.5722, 0.5941], ["O", 0.0312, 0.3991, 0.8617], ["Tb", 0.6878, 0.7076, 0.5547], ["O", 0.9658, 0.256, 0.6422], ["Tb", 0.4306, 0.5127, 0.6243], ["O", 0.2478, 0.8486, 0.6818], ["Si", 0.8049, 0.3153, 0.7617], ["O", 0.9305, 0.3795, 0.7765], ["O", 0.3845, 0.0553, 0.6829], ["O", 0.4481, 0.4505, 0.7776], ["O", 0.1019, 0.1371, 0.9765], ["O", 0.7241, 0.4533, 0.9511], ["O", 0.3787, 0.3856, 0.9708], ["Tb", 0.5455, 0.0711, 0.9078], ["O", 0.3976, 0.4731, 0.6921], ["O", 0.6875, 0.393, 0.7711], ["Tb", 0.3768, 0.614, 0.8117], ["O", 0.328, 0.2122, 0.5871], ["O", 0.6627, 0.8693, 0.8244], ["O", 0.3764, 0.1572, 0.7588], ["O", 0.1517, 0.822, 0.874], ["O", 0.4504, 0.6983, 0.7438], ["Si", 0.3831, 0.1709, 0.541], ["O", 0.4619, 0.7564, 0.8501], ["Tb", 0.4533, 0.8547, 0.6703], ["O", 0.3153, 0.2343, 0.5009], ["Tb", 0.6133, 0.809, 0.7599], ["O", 0.8114, 0.7448, 0.4953], ["O", 0.2709, 0.5454, 0.578], ["O", 0.8587, 0.8692, 0.9878], ["Tb", 0.7695, 0.3438, 0.6378], ["O", 0.471, 0.4728, 0.4871], ["O", 0.2147, 0.3398, 0.8048], ["Si", 0.8179, 0.0658, 0.9097], ["O", 0.8788, 0.9338, 0.8985], ["O", 0.7063, 0.1509, 0.6431], ["O", 0.0107, 0.7381, 0.9532], ["O", 0.6252, 0.8721, 0.906], ["O", 0.63, 0.6226, 0.4577], ["O", 0.3064, 0.8323, 0.5767], ["Tb", 0.5587, 0.3457, 0.8261], ["O", 0.0044, 0.0114, 0.8269], ["Tb", 0.7331, 0.0991, 0.7115], ["Tb", 0.3673, 0.6699, 0.5347], ["O", 0.5245, 0.58, 0.5645], ["O", 0.683, 0.6377, 0.7769], ["O", 0.7568, 0.7229, 0.6167], ["O", 0.7378, 0.0595, 0.9533], ["Tb", 0.0759, 0.6364, 0.895], ["O", 0.2115, 0.6705, 0.7733], ["O", 0.5264, 0.2047, 0.5482], ["O", 0.0314, 0.8851, 0.7343], ["O", 0.7904, 0.9822, 0.563], ["Tb", 0.5699, 0.5238, 0.9128], ["O", 0.2212, 0.7225, 0.4854], ["O", 0.8847, 0.5951, 0.8979], ["O", 0.1298, 0.1194, 0.4588], ["O", 0.3941, 0.9795, 0.8797], ["O", 0.7614, 0.5153, 0.5466], ["O", 0.0025, 0.922, 0.4812], ["Tb", 0.3104, 0.3461, 0.7392], ["O", 0.6714, 0.6717, 0.8736], ["O", 0.1426, 0.6256, 0.6425], ["O", 0.4423, 0.6603, 0.9392], ["O", 0.1846, 0.1642, 0.8667], ["O", 0.2058, 0.238, 0.6816], ["O", 0.3963, 0.8764, 0.4556], ["Si", 0.426, 0.915, 0.5669], ["Tb", 0.8133, 0.0035, 0.8186], ["Tb", 0.9072, 0.4039, 0.5347], ["O", 0.1926, 0.5099, 0.9375], ["Tb", 0.8776, 0.0702, 0.6133], ["O", 0.7966, 0.9191, 0.7507], ["Tb", 0.0951, 0.5124, 0.7953], ["Si", 0.464, 0.1064, 0.7224], ["O", 0.9785, 0.6625, 0.8179]]}, "structure_after_r2scan": {"lattice_angstrom": [[11.106, 0.0, 0.0], [0.0, 11.106, 0.0], [0.0, 0.0, 31.441]], "sites_fractional": [["Si", 0.0345, 0.0085, 0.4445], ["Ge", 0.2482, 0.2129, 0.4467], ["Si", 0.99, 0.4774, 0.4414], ["Ge", 0.2718, 0.7773, 0.4363], ["Si", 0.4968, 0.9653, 0.4406], ["Ge", 0.7646, 0.2789, 0.4393], ["Si", 0.5203, 0.5244, 0.4442], ["Ge", 0.7443, 0.722, 0.4442], ["Si", 0.1351, 0.3677, 0.403], ["Ge", 0.3918, 0.1147, 0.3991], ["Si", 0.1273, 0.8833, 0.3942], ["Ge", 0.3838, 0.6256, 0.3976], ["Si", 0.619, 0.3837, 0.3978], ["Ge", 0.8817, 0.118, 0.4034], ["Si", 0.6305, 0.8619, 0.3977], ["Ge", 0.8873, 0.6193, 0.3972], ["Si", 0.0046, 0.2482, 0.3565], ["Ge", 0.2537, 0.0061, 0.3517], ["Si", 0.0051, 0.7515, 0.3532], ["Ge", 0.2486, 0.4983, 0.3553], ["Si", 0.5033, 0.2509, 0.3542], ["Ge", 0.7496, 0.9996, 0.3555], ["Si", 0.5057, 0.748, 0.3523], ["Ge", 0.748, 0.5027, 0.3527], ["Si", 0.1223, 0.125, 0.3091], ["Ge", 0.3778, 0.375, 0.3091], ["Si", 0.1223, 0.625, 0.3091], ["Ge", 0.3778, 0.875, 0.3091], ["Si", 0.6223, 0.125, 0.3091], ["Ge", 0.8778, 0.375, 0.3091], ["Si", 0.6223, 0.625, 0.3091], ["Ge", 0.8778, 0.875, 0.3091], ["Si", 0.0027, 0.0, 0.2649], ["Ge", 0.2472, 0.25, 0.2649], ["Si", 0.0027, 0.5, 0.2649], ["Ge", 0.2472, 0.75, 0.2649], ["Si", 0.5027, 0.0, 0.2649], ["Ge", 0.7472, 0.25, 0.2649], ["Si", 0.5027, 0.5, 0.2649], ["Ge", 0.7472, 0.75, 0.2649], ["Si", 0.1223, 0.375, 0.2208], ["Ge", 0.3778, 0.125, 0.2208], ["Si", 0.1223, 0.875, 0.2208], ["Ge", 0.3778, 0.625, 0.2208], ["Si", 0.6223, 0.375, 0.2208], ["Ge", 0.8778, 0.125, 0.2208], ["Si", 0.6223, 0.875, 0.2208], ["Ge", 0.8778, 0.625, 0.2208], ["Si", 0.0027, 0.25, 0.1766], ["Ge", 0.2472, 0.0, 0.1766], ["Si", 0.0027, 0.75, 0.1766], ["Ge", 0.2472, 0.5, 0.1766], ["Si", 0.5027, 0.25, 0.1766], ["Ge", 0.7472, 0.0, 0.1766], ["Si", 0.5027, 0.75, 0.1766], ["Ge", 0.7472, 0.5, 0.1766], ["Si", 0.1223, 0.125, 0.1325], ["Ge", 0.3778, 0.375, 0.1325], ["Si", 0.1223, 0.625, 0.1325], ["Ge", 0.3778, 0.875, 0.1325], ["Si", 0.6223, 0.125, 0.1325], ["Ge", 0.8778, 0.375, 0.1325], ["Si", 0.6223, 0.625, 0.1325], ["Ge", 0.8778, 0.875, 0.1325], ["Si", 0.9965, 0.0053, 0.09], ["Ge", 0.2501, 0.2474, 0.0883], ["Si", 0.0051, 0.498, 0.0872], ["Ge", 0.2462, 0.75, 0.0859], ["Si", 0.4994, 0.0014, 0.0858], ["Ge", 0.7412, 0.255, 0.0875], ["Si", 0.4903, 0.508, 0.0877], ["Ge", 0.7439, 0.7516, 0.0878], ["Si", 0.1285, 0.3715, 0.0442], ["Ge", 0.3725, 0.1272, 0.0388], ["Si", 0.1114, 0.8797, 0.0459], ["Ge", 0.3752, 0.6326, 0.0367], ["Si", 0.6025, 0.3775, 0.0449], ["Ge", 0.8785, 0.133, 0.0449], ["Si", 0.6038, 0.8618, 0.0423], ["Ge", 0.8792, 0.6242, 0.0437], ["Si", 0.0181, 0.2418, 0.0017], ["Ge", 0.2095, 0.0182, 0.9985], ["Si", 0.9741, 0.776, 0.0018], ["Ge", 0.2555, 0.4819, 0.9921], ["Si", 0.4716, 0.2765, 0.9947], ["Ge", 0.7557, 0.9836, 0.009], ["Si", 0.4995, 0.7387, 0.984], ["Ge", 0.7177, 0.5201, 0.0039], ["O", 0.2048, 0.5425, 0.8516], ["O", 0.5229, 0.2106, 0.9535], ["Si", 0.5843, 0.7791, 0.8655], ["O", 0.3966, 0.6659, 0.6511], ["Tb", 0.0137, 0.7351, 0.505], ["Tb", 0.7821, 0.5546, 0.8298], ["O", 0.9122, 0.1458, 0.9072], ["O", 0.7061, 0.0827, 0.8746], ["O", 0.0695, 0.6851, 0.5698], ["O", 0.0356, 0.4429, 0.5832], ["Tb", 0.0182, 0.2968, 0.7083], ["Tb", 0.2556, 0.6254, 0.706], ["O", 0.7133, 0.2799, 0.4933], ["Tb", 0.7881, 0.7425, 0.9294], ["Tb", 0.8623, 0.3657, 0.9109], ["O", 0.5381, 0.975, 0.728], ["Tb", 0.0887, 0.8091, 0.8037], ["Tb", 0.3234, 0.8084, 0.9137], ["O", 0.6952, 0.4039, 0.8677], ["Tb", 0.2331, 0.3636, 0.8793], ["O", 0.4704, 0.1689, 0.8529], ["Tb", 0.1379, 0.1911, 0.6194], ["Tb", 0.5869, 0.3953, 0.5407], ["O", 0.8554, 0.9682, 0.6798], ["Tb", 0.0359, 0.2033, 0.8189], ["Tb", 0.3173, 0.0691, 0.8281], ["O", 0.5314, 0.1981, 0.7032], ["O", 0.5785, 0.0249, 0.4766], ["O", 0.5641, 0.3511, 0.6138], ["Tb", 0.1471, 0.8176, 0.6219], ["Tb", 0.4996, 0.1614, 0.6278], ["O", 0.1406, 0.4462, 0.729], ["O", 0.0602, 0.1517, 0.7511], ["O", 0.7732, 0.1612, 0.7812], ["O", 0.2287, 0.936, 0.7836], ["O", 0.8928, 0.3728, 0.4568], ["O", 0.5016, 0.8044, 0.539], ["Tb", 0.5609, 0.5158, 0.7307], ["Si", 0.7318, 0.6742, 0.6683], ["O", 0.6416, 0.6607, 0.9766], ["O", 0.0146, 0.5381, 0.4876], ["O", 0.4888, 0.9574, 0.6058], ["Si", 0.8801, 0.8623, 0.7153], ["O", 0.3657, 0.0138, 0.5362], ["Tb", 0.1766, 0.0054, 0.723], ["O", 0.7153, 0.5277, 0.6754], ["O", 0.806, 0.2447, 0.5719], ["O", 0.8508, 0.7302, 0.6944], ["O", 0.2066, 0.9444, 0.9486], ["O", 0.4445, 0.8695, 0.9688], ["O", 0.4278, 0.4419, 0.8684], ["O", 0.8017, 0.2777, 0.7112], ["O", 0.9541, 0.3318, 0.9696], ["O", 0.6173, 0.7403, 0.6923], ["O", 0.0724, 0.0056, 0.6183], ["Tb", 0.6911, 0.0974, 0.5262], ["Tb", 0.0669, 0.9942, 0.8993], ["Si", 0.1194, 0.5591, 0.5934], ["O", 0.0201, 0.381, 0.864], ["Tb", 0.6783, 0.6982, 0.5548], ["O", 0.9545, 0.2404, 0.6428], ["Tb", 0.4129, 0.4955, 0.6239], ["O", 0.2419, 0.8316, 0.6828], ["Si", 0.7922, 0.2999, 0.763], ["O", 0.9203, 0.3577, 0.7784], ["O", 0.3709, 0.0437, 0.6768], ["O", 0.4373, 0.4279, 0.779], ["O", 0.1029, 0.1358, 0.9798], ["O", 0.7151, 0.4434, 0.9546], ["O", 0.3859, 0.3864, 0.9749], ["Tb", 0.5299, 0.0528, 0.9106], ["O", 0.386, 0.455, 0.6932], ["O", 0.6819, 0.3849, 0.7749], ["Tb", 0.366, 0.5932, 0.8133], ["O", 0.3188, 0.2031, 0.5857], ["O", 0.6456, 0.8537, 0.8263], ["O", 0.3553, 0.1278, 0.7555], ["O", 0.1371, 0.8054, 0.8754], ["O", 0.4322, 0.6729, 0.7475], ["Si", 0.3749, 0.1596, 0.5398], ["O", 0.4488, 0.7365, 0.853], ["Tb", 0.4457, 0.8422, 0.6653], ["O", 0.3144, 0.2292, 0.4998], ["Tb", 0.5892, 0.7925, 0.7616], ["O", 0.805, 0.7382, 0.4967], ["O", 0.2589, 0.533, 0.5761], ["O", 0.8563, 0.8626, 0.9893], ["Tb", 0.7609, 0.3332, 0.6371], ["O", 0.4575, 0.4836, 0.4886], ["O", 0.2049, 0.3176, 0.8066], ["Si", 0.8036, 0.0499, 0.9115], ["O", 0.8629, 0.9179, 0.8995], ["O", 0.6961, 0.1398, 0.644], ["O", 0.0066, 0.7287, 0.9546], ["O", 0.6128, 0.8547, 0.9079], ["O", 0.6267, 0.6168, 0.4606], ["O", 0.3046, 0.8197, 0.58], ["Tb", 0.5478, 0.3286, 0.8287], ["O", 0.9893, 0.9961, 0.8286], ["Tb", 0.7164, 0.0849, 0.7121], ["Tb", 0.3618, 0.6489, 0.5307], ["O", 0.515, 0.5688, 0.5671], ["O", 0.6605, 0.623, 0.781], ["O", 0.7365, 0.7117, 0.6191], ["O", 0.7248, 0.0436, 0.9554], ["Tb", 0.064, 0.618, 0.8963], ["O", 0.1968, 0.6531, 0.7756], ["O", 0.5189, 0.1907, 0.5484], ["O", 0.014, 0.8686, 0.7351], ["O", 0.7791, 0.9673, 0.5637], ["Tb", 0.5543, 0.5085, 0.9173], ["O", 0.2134, 0.7204, 0.4854], ["O", 0.8726, 0.5776, 0.9007], ["O", 0.1256, 0.1146, 0.4611], ["O", 0.3804, 0.9607, 0.8795], ["O", 0.7506, 0.503, 0.55], ["O", 0.9954, 0.9215, 0.4824], ["Tb", 0.2994, 0.3261, 0.7392], ["O", 0.6593, 0.6542, 0.8761], ["O", 0.1363, 0.6074, 0.6423], ["O", 0.4388, 0.6559, 0.9433], ["O", 0.171, 0.1453, 0.8683], ["O", 0.1924, 0.2229, 0.6821], ["O", 0.3871, 0.8775, 0.4566], ["Si", 0.4189, 0.9018, 0.5644], ["Tb", 0.7968, 0.9876, 0.8197], ["Tb", 0.8962, 0.3922, 0.5338], ["O", 0.1913, 0.498, 0.9399], ["Tb", 0.8665, 0.0558, 0.6144], ["O", 0.7786, 0.9025, 0.7519], ["Tb", 0.0829, 0.4944, 0.7966], ["Si", 0.4462, 0.0878, 0.7182], ["O", 0.9644, 0.6427, 0.8209]]}, "definitions": "The barrier for holes is the channel's valence edge less the insulator's, and that for electrons is the insulator's conduction edge less the channel's. By our own rule, the glass's valence edge passes over one filled level for every 20 anions, which in oxides usually puts it 0.2 to 0.7 eV under the highest, and with nitrogen can put it further. Its conduction edge passes over up to as many empty levels that are spread over fewer than ten atoms.", "run_times": ["r²SCAN and HSE06 on the channel's crystal in our DFT code (8 atoms): 40 s on 16 vCPUs (AMD EPYC).", "melt, quench and vibrations of the glass with PET-MAD, 6 runs (104 atoms): 1,886 to 2,023 s each on 4 vCPUs (AMD EPYC).", "r²SCAN relaxation of the glass in our DFT code, 6 runs (104 atoms): 145 to 637 s each on 16 vCPUs (AMD EPYC, Intel Xeon).", "levels of the glass in our DFT code, once with HSE06 and twice with dielectric-dependent PBE0, 6 runs (104 atoms): 287 to 531 s each on 16 vCPUs (Intel Xeon).", "melt and quench of the insulator on the channel with PET-MAD, 10 runs (221 atoms): 1,000 to 1,328 s each on 16 vCPUs (AMD EPYC).", "r²SCAN relaxation of the stack in our DFT code, 10 runs (221 atoms): 140 to 437 s each on 16 vCPUs (AMD EPYC, Intel Xeon)."]}